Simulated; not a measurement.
{"material": "P6₃/mmc Nb₂AlC(0001) on I4/mmm TaNi₂(001)", "family": "joints between two conductors", "design": {"substrate": "TaNi2", "film": "Nb2AlC", "fit": 1}, "method": "One abrupt interface between two stoichiometric slabs in vacuum, at 0 K, with the film strained to the substrate. Indices are on the axes of each space group's standard setting. Each crystal was relaxed beforehand in r²SCAN+rVV10 in VASP. The learned potential PET-MAD ranked its faces and endings, and with D3 chose the arrangement, and but for magnetic metals and some other magnets set the film's thinning and inner displacements and each slab's far face, which DFT holds as they are. r²SCAN+rVV10 in our DFT code (PAW, 480 eV, dipole correction) relaxed up to 6 Å on each side of the interface, and the same atoms of each slab alone, for up to three pairs of endings. The values are those of the pair with the highest work of separation less the cost of its two cuts, which is the potential's less what the bare slabs gain in DFT.", "check_against_measurements": {"summary": "The works were compared with published values for 30 pairs. The 6 pairs of solid elements, whose values rest on estimated surface energies, were 0.27 J/m² off (root mean square), but the 24 of a metal on a carbide, nitride or boride, mostly measured as liquid drops and then raised by 28% (the median by which the solid metals' calculated surface energies exceed their liquids' measured surface tensions), were 1.3 J/m² too high on average, and their differences hardly beat predicting none (1.15 against 1.26 J/m²). The work functions of 41 faces, nearly all of elements, were 0.31 eV off, and 0.11 eV too low on average. Works between other compounds, and the distance, are unchecked. About a fifth of the library was added after this comparison: most of its magnets, ordered alloys and semimetals, every crystal of over 24 atoms, and those with Pr, Nd or a noble gas.", "properties": {"work of separation": {"bar": "missed, with an error in a change of 1.18 J/m², against a bar of 0.45 and 1.44 for predicting no change", "least_change_taken_as_resolved": "1.45 J/m²"}, "contact potential": {"bar": "missed, with an error in a change of 0.41 eV, against a bar of 0.30 and 0.82 for predicting no change", "least_change_taken_as_resolved": "0.45 eV"}}}, "warnings": ["Nothing tests how far the two crystals would react in time, or whether this interface could be grown. Other faces, endings or oxygen contents can give very different values."], "substrate": {"formula": "TaNi2", "space_group": "I4/mmm", "lattice_lengths_A": [3.135, 3.135, 7.807], "face": "(001)", "cells_in_the_ending": 1, "outer_planes_before_relaxing": "Ni, Ta at 1.3 Å, Ni at 2.6 Å", "on_the_relaxed_bare_face": "each element's outermost atom lies at a depth of 0.0 Å for Ni and 1.2 Å for Ta", "bare_work_function_eV": 5.23}, "film": {"formula": "Nb2AlC", "space_group": "P6_3/mmc", "lattice_lengths_A": [3.097, 3.097, 13.922], "face": "(0001)", "cells_in_the_ending": 1, "outer_planes_before_relaxing": "Nb, C at 1.3 Å, Nb at 2.5 Å", "on_the_relaxed_bare_face": "each element's outermost atom lies at a depth of 0.0 Å for Nb, 1.2 Å for C and 4.7 Å for Al", "note": "The lattice lengths are the unstrained crystal's, and the bare levels the strained film's.", "bare_work_function_eV": 4.84}, "fit": "6 cells of Nb₂AlC(0001) on 5 of TaNi₂(001), with [11-20] along [010], in 49.1 Å² and 93 atoms; the film is strained by +1.2% and −2.6% in the plane and +0.7% along its normal", "values": {"work_of_separation_J_per_m2": 5.18, "shortest_distance_across_A": 2.36, "contact_potential_eV": -0.39}, "standard_errors": {}, "definitions": {"work_of_separation_J_per_m2": "The energy to part the interface into two relaxed slabs, with the film still strained.", "shortest_distance_across_A": "The shortest distance between an atom of the substrate and one of the film.", "contact_potential_eV": "The film's work function less the substrate's, on the bare faces that join."}, "search": ["the learned potential PET-MAD, with D3's dispersion, relaxed 32 placings of 2 pairs of endings, and has a work of separation of 5.63 J/m² for this one", "TaNi₂ ends, before relaxing and in one cell of its face, in Ni, Ta at 1.3 Å, Ni at 2.6 Å", "Nb₂AlC ends, before relaxing and in one cell of its face, in Nb, C at 1.3 Å, Nb at 2.5 Å"], "other_endings": ["in the same DFT with Nb₂AlC ending in Al, Nb at 2.2 Å, which ranks 0.85 J/m² behind: contact potential −1.00 eV and work of separation 4.35 J/m², with a bare work function of 4.23 eV for Nb₂AlC and Al–Ni nearest across (its joined cell's furthest atom, of Al, moved 0.46 Å)"], "bonding": "shortest distance across 2.36 Å (Nb–Ni, the film's atom first); contacts within 1.17 times their covalent radii and 0.7 Å of both atoms' shortest: Nb–Ni 28.5 per nm² at 2.36–3.00 Å, Nb–Ta 2.0 per nm² at 3.39 Å", "structure": {"cell_A": [[3.135, 0.0, 0.0], [0.0, 15.674, 0.0], [0.0, 0.0, 38.4]], "symbols": "Ni Ta Ni Ni Ta Ni Ni Ta Ni Ni Ta Ni Ni Ta Ni Ni Ta Ni Ni Ta Ni Ni Ta Ni Ni Ta Ni Ni Ta Ni Ni Ta Ni Ni Ta Ni Ni Ta Ni Ni Ta Ni Ni Ta Ni Al Nb C Nb Al Nb C Nb Al Nb C Nb Al Nb C Nb Al Nb C Nb Al Nb C Nb Al Nb C Nb Al Nb C Nb Al Nb C Nb Al Nb C Nb Al Nb C Nb Al Nb C Nb", "substrate_atoms": 45, "positions_from_the_learned_potential_A": [[1.56, 1.57, 7.18], [3.13, 15.67, 8.41], [1.57, 1.57, 9.76], [3.13, 0.0, 11.03], [1.57, 1.57, 12.33], [0.0, 3.08, 13.67], [1.57, 1.57, 15.07], [3.13, 15.61, 16.44], [1.56, 1.55, 17.6], [1.56, 4.7, 7.18], [3.13, 3.13, 8.41], [1.57, 4.7, 9.76], [3.13, 3.14, 11.03], [1.57, 4.7, 12.33], [3.13, 6.27, 13.6], [1.57, 4.59, 14.95], [3.13, 3.19, 16.47], [1.57, 5.14, 17.45], [1.56, 7.84, 7.18], [3.13, 6.27, 8.41], [1.57, 7.84, 9.76], [3.13, 6.27, 11.03], [1.57, 7.84, 12.33], [3.13, 9.41, 13.61], [1.57, 7.99, 14.92], [0.0, 6.32, 16.05], [1.57, 7.66, 17.42], [1.56, 10.97, 7.18], [3.13, 9.4, 8.41], [1.57, 10.97, 9.76], [3.13, 9.41, 11.03], [1.57, 10.97, 12.33], [3.13, 12.53, 13.6], [1.57, 10.82, 14.93], [3.13, 9.4, 16.42], [1.56, 11.15, 17.45], [1.56, 14.1, 7.18], [3.13, 12.54, 8.41], [1.57, 14.11, 9.76], [3.13, 12.54, 11.03], [1.57, 14.11, 12.33], [3.13, 0.06, 13.67], [1.56, 14.21, 14.94], [3.13, 12.48, 16.05], [1.56, 13.69, 17.44], [3.13, 13.76, 31.22], [1.56, 14.61, 28.99], [3.13, 15.47, 27.74], [3.13, 13.72, 26.48], [1.56, 14.59, 24.24], [3.13, 13.7, 22.0], [3.13, 15.49, 20.83], [1.56, 14.74, 19.56], [1.57, 11.15, 31.22], [3.13, 12.0, 28.99], [1.56, 12.86, 27.74], [1.56, 11.11, 26.48], [3.13, 11.97, 24.24], [1.57, 11.11, 21.93], [1.56, 12.9, 20.7], [3.13, 12.09, 19.4], [3.13, 8.54, 31.22], [1.56, 9.39, 28.99], [3.13, 10.25, 27.74], [3.13, 8.5, 26.48], [1.56, 9.36, 24.24], [3.13, 8.5, 21.91], [3.13, 10.28, 20.62], [1.56, 9.39, 19.42], [1.57, 5.93, 31.22], [3.13, 6.77, 28.99], [1.56, 7.64, 27.74], [1.56, 5.89, 26.48], [3.13, 6.75, 24.24], [1.57, 5.9, 21.96], [1.56, 7.62, 20.66], [3.13, 6.72, 19.4], [3.13, 3.31, 31.22], [1.56, 4.16, 28.99], [3.13, 5.02, 27.74], [3.13, 3.27, 26.48], [1.56, 4.14, 24.24], [3.13, 3.3, 22.07], [3.13, 5.0, 20.71], [1.56, 4.04, 19.54], [1.57, 0.7, 31.22], [3.13, 1.55, 28.99], [1.56, 2.41, 27.74], [1.56, 0.66, 26.48], [3.13, 1.52, 24.24], [1.56, 0.66, 22.07], [1.56, 2.4, 20.88], [3.13, 1.57, 19.59]], "relaxed_positions_A": [[1.56, 1.57, 7.18], [3.13, 15.67, 8.41], [1.57, 1.57, 9.76], [3.13, 0.0, 11.03], [1.57, 1.57, 12.33], [-0.0, 3.09, 13.67], [1.57, 1.59, 15.08], [3.13, 15.62, 16.39], [1.57, 1.53, 17.58], [1.56, 4.7, 7.18], [3.13, 3.13, 8.41], [1.57, 4.7, 9.76], [3.13, 3.14, 11.03], [1.57, 4.7, 12.33], [3.13, 6.26, 13.6], [1.57, 4.58, 14.96], [3.13, 3.18, 16.48], [1.57, 5.19, 17.45], [1.56, 7.84, 7.18], [3.13, 6.27, 8.41], [1.57, 7.84, 9.76], [3.13, 6.27, 11.03], [1.57, 7.84, 12.33], [3.13, 9.41, 13.62], [1.57, 7.97, 14.9], [0.0, 6.32, 16.03], [1.57, 7.69, 17.41], [1.56, 10.97, 7.18], [3.13, 9.4, 8.41], [1.57, 10.97, 9.76], [3.13, 9.41, 11.03], [1.57, 10.97, 12.33], [3.13, 12.54, 13.6], [1.57, 10.85, 14.92], [3.13, 9.4, 16.39], [1.57, 11.15, 17.45], [1.56, 14.1, 7.18], [3.13, 12.54, 8.41], [1.57, 14.11, 9.76], [3.13, 12.54, 11.03], [1.57, 14.11, 12.33], [3.13, 0.05, 13.68], [1.57, 14.2, 14.92], [3.13, 12.49, 16.05], [1.57, 13.69, 17.43], [3.14, 13.75, 31.23], [1.57, 14.6, 29.0], [3.13, 15.46, 27.76], [3.13, 13.71, 26.5], [1.56, 14.57, 24.25], [3.13, 13.71, 21.99], [3.13, 15.49, 20.81], [1.57, 14.75, 19.54], [1.57, 11.13, 31.23], [3.13, 11.98, 29.0], [1.57, 12.84, 27.76], [1.57, 11.1, 26.5], [3.13, 11.96, 24.25], [1.57, 11.11, 21.93], [1.57, 12.9, 20.69], [3.13, 12.07, 19.39], [3.14, 8.52, 31.23], [1.57, 9.37, 29.0], [3.13, 10.23, 27.76], [3.13, 8.48, 26.5], [1.56, 9.34, 24.25], [3.13, 8.5, 21.93], [3.13, 10.27, 20.64], [1.57, 9.4, 19.42], [1.57, 5.91, 31.23], [3.13, 6.76, 29.0], [1.57, 7.62, 27.76], [1.57, 5.87, 26.5], [3.13, 6.73, 24.25], [1.57, 5.89, 21.95], [1.57, 7.63, 20.66], [3.13, 6.73, 19.4], [3.14, 3.3, 31.23], [1.57, 4.15, 29.0], [3.13, 5.01, 27.76], [3.13, 3.26, 26.5], [1.56, 4.12, 24.25], [3.13, 3.3, 22.06], [3.13, 4.99, 20.69], [1.57, 4.04, 19.51], [1.57, 0.68, 31.23], [3.13, 1.53, 29.0], [1.57, 2.39, 27.76], [1.57, 0.65, 26.5], [3.13, 1.51, 24.25], [1.57, 0.66, 22.07], [1.57, 2.41, 20.87], [3.13, 1.59, 19.6]], "largest_force_eV_per_A": 0.014}, "run_times": ["structure search with the learned potential PET-MAD and D3 (93 atoms): 123 s on 16 vCPUs (AMD EPYC).", "r²SCAN+rVV10 relaxation of a slab in our DFT code, 5 runs (45 to 93 atoms): 48 to 306 s each on 16 vCPUs (AMD EPYC, Intel Xeon).", "r²SCAN+rVV10 single point of a slab in our DFT code, 5 runs (45 to 93 atoms): 25 to 237 s each on 16 vCPUs (AMD EPYC, Intel Xeon)."]}